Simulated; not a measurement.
{"formula": "Na2AgUS4", "space_group": "P2/m", "property": "effective masses", "method": {"name": "r²SCAN without spin–orbit coupling or phonons, as the bare bands' conductivity masses, averaged over each edge's carriers at 300 K", "program": "The DFT code and BoltzTraP2 26.3.1"}, "notes": ["A carrier's mass is the harmonic mean over directions.", "The distance to the next band is the least at one k-point, among the states within 0.1 eV of the edge.", "The moments are held in their order, which a real crystal may have lost at 300 K. Another order, even of nearly the same energy, can halve or double a heavy mass.", "In reality an actinide's 5f bands are much changed by spin–orbit coupling and by correlation, which are left out, so the figures for any edge that is made of them are only a rough guide.", "The remaining notes are on the crystal's structure and ground state.", "A partly filled 5f shell has several states in r²SCAN, and a calculation can end in one that is up to 0.1 eV per atom above the lowest, with another gap and another ranking of the magnetic orders.", "The ground state's moments on uranium are the spins alone, without the orbital moments that spin–orbit coupling brings. The real moments on uranium, and their order, may be quite different, or they may vanish.", "r²SCAN puts the filled 5f levels of uranium too high and the empty ones too low, so the real gap may be much wider than r²SCAN's.", "The ground state's two gaps alone don't show whether spin–orbit coupling has inverted the bands.", "With spin–orbit coupling a gap in r²SCAN is usually too narrow, unless the bands are inverted, so it needn't be nearer the real one than the gap without.", "r²SCAN can choose the wrong magnetic order, or give one to a crystal that really has none."], "caution": "Some of these results are doubtful; see the notes after them.", "structure": {"cell": {"a": 6.497, "b": 4.041, "c": 6.979, "beta": 107.93}, "sites": [["Na", "1a", 0, 0, 0], ["Na", "1e", 0.5, 0.5, 0], ["Ag", "1f", 0, 0.5, 0.5], ["U", "1g", 0.5, 0, 0.5], ["S", "2m", 0.2648, 0, 0.7316], ["S", "2n", 0.2681, 0.5, 0.2761]], "relaxed_in": "r²SCAN", "starting_structure": "a calculated one from the Alexandria database"}, "values": {"electron_mass_mₑ": 9.9, "electron_masses_by_direction_mₑ": {"at 3° from a": 6.8, "along b": 10, "at 3° from the normal to the ab plane": 17}, "electron_density_of_states_mass_mₑ": 5.8, "effective_density_of_conduction_states_at_300_K_per_cm3": 3.5e+20, "distance_to_the_next_conduction_band_of_its_spin_eV": 0.04, "hole_mass_mₑ": 0.91, "hole_masses_by_direction_mₑ": {"at 2° from a": 0.49, "along b": 0.91, "at 2° from the normal to the ab plane": 6.3}, "hole_density_of_states_mass_mₑ": 2.6, "effective_density_of_valence_states_at_300_K_per_cm3": 1.1e+20, "distance_to_the_next_valence_band_of_its_spin_eV": 0.42}, "ground_state": {"method": "r²SCAN", "program": "dft", "energy_above_hull_meV_per_atom": 29, "magnetic_order": "antiferromagnetic"}, "notes_on_the_results": {"notes": ["The gap of these bands, 0.29 eV, is well under HSE06's, 1.18, so their edges may be other states than the real ones, or have other shapes.", "The magnetic cell is twice as large as the crystal's primitive cell. That folds the bands, so the next band can be the same one, brought from another wavevector."], "on_the_method": {"known_error": "We have no test on magnets or on bands as narrow as its electrons', whose masses depend strongly on the functional, and whose real carriers often hop as small polarons."}}, "run_times": {"this_property": ["r²SCAN single point with band energies, 7 runs (16 atoms, 240 k-points, spin-polarised): from 49 s (bands at 55 k-points) to 2.2 min (bands at 320 k-points) on 16 vCPUs (Intel Xeon), summing to 9.6 min.", "BoltzTraP2, band interpolation and Boltzmann transport (16 atoms, 8 bands, 796 irreducible k-points): 31 s on 4 vCPUs (AMD EPYC).", "Together these used 2.6 vCPU-hours."]}}